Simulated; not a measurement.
{"material": "amorphous Ta₂O₅", "defect": "Cr in place of Ta", "method": "These results are calculated by density functional theory, in the hybrid HSE06 unless a key names another functional. The film is modelled by 6 periodic cells, with no surface, which were chosen from 8 for a low energy and a wide gap. First the learned potential PET-MAD-S 1.6 quenched them from the melt at about 70 K/ps, with springs to keep hot anions from pairing. r²SCAN then aged each by keeping whichever of over 100 local disturbances lowered it, and r²SCAN+rVV10 relaxed it to zero stress. Plain r²SCAN then relaxed its atoms once more. Each site is a random Ta atom of a cell. The film only relaxes about the defect, and isn't melted or annealed with it, so an impurity that was there during growth may be bonded otherwise. Our plane-wave PAW DFT code relaxed each charge at fixed volume and spin, first in r²SCAN (500 eV) from distorted starts and from the neighbouring charges' structures, and then in HSE06 (450 eV) from the best of those, at Γ. Spin–orbit coupling and zero-point motion are left out. Charged cells have Kumagai and Oba's correction, and vertical levels that of Gake et al., both in our own code, with the film's dielectric constants from perturbation theory in r²SCAN, at Γ in one to three of its cells.", "known_error": "In our tests, mostly on vacancies, H and main-group guests in oxides and nitrides, a site's thermodynamic level in HSE06 moved by 0.05 eV in VASP at the same structures (root mean square), by 0.2 in a cell four times as large, and by 0.2 with 60% more starts, which moved a mean of six sites by 0.1. Most hardly moved, and a few by 1 eV or more. Those starts moved HSE06's vertical levels by 0.4 eV, and formation energies in both HSE06 and r²SCAN by 0.2, apart from two sites in Si₃N₄. Where we compared them, HSE06's gaps of such cells lay from about 1.5 eV under measured ones (SiO₂ and AlN) to about 1 over (Nb₂O₅), so whether a level near an edge is in a real film's gap isn't settled.", "check_against_measurements": "In HSE06, eleven vertical levels in amorphous oxides were 0.9 eV from measured absorption, photoemission and detrapping energies (root mean square), which misses our bar of 0.6, though an absorption also has the attraction that these leave out. The error in a change was 1.2 eV, against 2.1 for predicting none. HSE06's thermodynamic levels in two silicate glasses failed against redox potentials in melts: under 80% of pairs were in order, and changes were worse than predicting none. A melt compensates each charge and these cells don't, and the errors follow the defect's charge, by about 1 eV for each unit.", "definitions": "A level is the Fermi level at which two relaxed charges are equal in energy, whatever barrier lies between them. A vertical level keeps the atoms of its first charge, and has no attraction between electron and hole. Each method's edges are its own highest filled and lowest empty levels of the same cell with nothing added. They can be tail states, and they and the film's own traps can lie on the miscoordinated atoms that a fast quench leaves. U is the level at which a charge gains an electron less that at which it loses one. It is given only at sites where every carrier is on or beside the defect, and the spin on the Cr changes in both steps with no bond between anions made or broken, so its mean needn't be the difference of the mean levels. A carrier counts as spread if under about half of it lies in a sphere of 15 atoms' volume. So small a cell can't hold a shallow, hydrogen-like state. A state with no unpaired electron is spin-restricted. Each method has its own state of each charge, which is the lowest that it found, except that one with a spread carrier has to be 0.7 eV lower to count, and one with a carrier trapped elsewhere 0.5 eV. Charges that weren't tried can be lower, as the film itself can trap further carriers. A bond is any contact within 0.45 Å of the covalent radii's sum that no third atom bridges at over 80°. Formation energies have the Fermi level at the method's own valence edge, and exchange atoms with bcc Cr and bcc Ta. They leave out what the glass itself gained, where undoing the defect shows a gain. If the Cr held all the change, its formal valence would be the charge plus 5. An atom's spin or share is that in its Voronoi cell.", "charges_tried": ["+1", "0", "−1", "−2", "−3"], "site": "6 of 6", "place_angstrom": [7.33, 2.0, 0.21], "bonds_of_the_Ta_that_was_there_in_r2scan": "O at 1.84, O at 1.85, O at 1.89, O at 2.00, O at 2.13 Å", "the_host_cells_atoms_by_number_of_bonds_in_r2scan": {"O": {"2": 54, "3": 21}, "Ta": {"4": 1, "5": 9, "6": 18, "7": 2}}, "structure_before_relaxing_made_from_the_r2scan_host": {"lattice_angstrom": [[11.771, -0.259, -0.158], [-0.258, 11.714, 0.072], [-0.147, 0.063, 10.835]], "positions_angstrom": {"O1": [6.88, 5.65, 2.78], "O2": [3.8, 0.93, 8.19], "O3": [10.75, 1.14, 3.87], "O4": [6.19, 8.53, 7.12], "O5": [8.62, 11.17, 3.33], "O6": [0.07, 5.25, 7.31], "O7": [11.25, 5.93, 4.68], "O8": [5.7, 2.17, 9.89], "O9": [7.59, 6.25, 7.73], "O10": [4.79, 5.9, 7.98], "O11": [0.36, 3.97, 9.86], "O12": [8.88, 4.71, 0.42], "O13": [8.34, 9.63, 6.53], "O14": [4.68, 4.22, 3.54], "O15": [10.03, 8.7, 3.91], "O16": [6.92, 3.32, 1.42], "O17": [3.72, 3.0, 0.75], "O18": [0.02, 7.33, 10.18], "O19": [7.99, 8.76, 2.0], "O20": [2.47, 4.02, 6.28], "O21": [2.38, 10.32, 9.46], "O22": [5.54, 10.63, 3.24], "O23": [1.29, 1.76, 7.26], "O24": [2.24, 11.01, 6.67], "O25": [1.93, 5.25, 3.95], "O26": [4.18, 1.75, 5.39], "O27": [5.2, 10.63, 8.81], "O28": [0.22, 9.36, 5.98], "O29": [8.71, 3.28, 3.51], "O30": [5.91, 9.42, 0.52], "O31": [2.63, 3.12, 8.89], "O32": [11.24, 0.87, 9.79], "O33": [4.19, 6.58, 5.5], "O34": [7.0, 7.18, 4.82], "O35": [10.67, 11.43, 1.7], "O36": [6.95, 1.12, 4.34], "O37": [3.32, 9.97, 1.47], "O38": [2.08, 2.46, 3.25], "O39": [4.24, 0.28, 0.14], "O40": [1.94, 1.11, 10.06], "O41": [7.75, 3.27, 7.35], "O42": [1.88, 0.48, 1.67], "O43": [-0.07, 3.37, 5.35], "O44": [5.27, 11.01, 6.23], "O45": [9.28, 1.61, 5.73], "O46": [8.77, 1.92, 9.84], "O47": [9.37, 9.86, 0.3], "O48": [9.12, 7.62, 10.1], "O49": [10.74, 8.2, 1.55], "O50": [4.25, 6.86, 3.08], "O51": [7.81, 0.35, 7.66], "O52": [9.7, 5.87, 2.59], "O53": [6.9, 6.97, 10.6], "O54": [10.74, 9.3, 8.57], "O55": [1.86, 6.74, 6.01], "O56": [1.03, 7.52, 3.08], "O57": [8.87, 1.57, 1.63], "O58": [0.51, 10.06, 0.28], "O59": [6.21, 4.84, 5.71], "O60": [0.43, 10.75, 3.52], "O61": [9.99, 5.4, 8.98], "O62": [2.64, 8.86, 4.65], "O63": [4.86, 3.24, 7.58], "O64": [4.79, 1.31, 2.74], "O65": [1.16, 0.84, 4.98], "O66": [9.68, 7.58, 6.49], "O67": [11.65, 2.16, 1.5], "O68": [6.76, 0.35, 0.83], "O69": [10.55, 11.29, 6.5], "O70": [6.91, 4.48, 9.39], "O71": [3.49, 8.67, 7.61], "O72": [2.02, 6.32, 8.67], "O73": [3.15, 11.3, 4.21], "O74": [10.78, 2.15, 7.67], "O75": [7.52, 9.66, 9.23], "Ta76": [7.51, 8.73, 10.9], "Ta77": [8.28, 4.61, 2.24], "Ta78": [5.55, 5.86, 4.2], "Ta79": [9.51, 9.79, 2.37], "Ta80": [8.82, 1.89, 7.7], "Ta81": [6.67, 10.31, 7.66], "Ta82": [0.74, 2.27, 9.05], "Ta83": [7.74, 7.66, 6.42], "Ta84": [3.79, 2.84, 2.63], "Ta85": [1.61, 10.39, 4.97], "Ta86": [8.26, 5.8, 9.72], "Ta87": [5.14, 0.19, 4.53], "Ta88": [2.67, 7.04, 4.08], "Ta89": [10.46, 1.18, 0.57], "Ta90": [0.7, 1.01, 3.05], "Ta91": [11.39, 1.3, 5.82], "Ta92": [3.27, 2.45, 6.86], "Ta93": [0.82, 4.99, 5.5], "Ta94": [3.26, 6.86, 7.36], "Ta95": [0.15, 5.69, 9.08], "Ta96": [8.71, 1.35, 3.82], "Ta97": [3.45, 10.6, 8.03], "Ta98": [10.39, 9.36, 6.75], "Ta99": [3.81, 2.0, 9.96], "Ta100": [5.1, 10.8, 1.44], "Ta101": [10.8, 8.6, 10.43], "Ta102": [10.94, 7.14, 3.25], "Ta103": [6.14, 4.61, 7.6], "Ta104": [2.13, 10.98, 0.42], "Cr105": [7.33, 2.0, 0.21]}}, "gap_in_hse06_ev": 4.88, "gap_in_r2scan_ev": 3.79, "levels": [{"charges": "+1/0", "above_valence_edge_in_hse06_ev": 1.46, "below_conduction_edge_in_hse06_ev": 3.42, "above_valence_edge_in_r2scan_ev": 1.18}, {"charges": "0/−1", "above_valence_edge_in_hse06_ev": 1.73, "below_conduction_edge_in_hse06_ev": 3.15, "above_valence_edge_in_r2scan_ev": 1.46}, {"charges": "−1/−2", "above_valence_edge_in_hse06_ev": 2.81, "below_conduction_edge_in_hse06_ev": 2.07, "above_valence_edge_in_r2scan_ev": 2.37}, {"charges": "−2/−3", "above_valence_edge_in_hse06_ev": 3.87, "below_conduction_edge_in_hse06_ev": 1.01, "above_valence_edge_in_r2scan_ev": 3.31}], "vertical_levels": [{"from_charge": "+1", "to_charge": "0", "above_valence_edge_in_hse06_ev": 2.82, "below_conduction_edge_in_hse06_ev": 2.06}, {"from_charge": "0", "to_charge": "+1", "above_valence_edge_in_hse06_ev": 0.0, "below_conduction_edge_in_hse06_ev": 4.87}, {"from_charge": "0", "to_charge": "−1", "above_valence_edge_in_hse06_ev": 2.95, "below_conduction_edge_in_hse06_ev": 1.93}, {"from_charge": "−1", "to_charge": "0", "above_valence_edge_in_hse06_ev": 0.62, "below_conduction_edge_in_hse06_ev": 4.25}, {"from_charge": "−1", "to_charge": "−2", "above_valence_edge_in_hse06_ev": 4.4, "below_conduction_edge_in_hse06_ev": 0.48}, {"from_charge": "−2", "to_charge": "−1", "above_valence_edge_in_hse06_ev": 1.4, "below_conduction_edge_in_hse06_ev": 3.47}, {"from_charge": "−2", "to_charge": "−3", "above_valence_edge_in_hse06_ev": 5.4, "below_conduction_edge_in_hse06_ev": -0.52, "notes_on_hse06": ["Here it lies within the conduction band."]}, {"from_charge": "−3", "to_charge": "−2", "above_valence_edge_in_hse06_ev": 2.29, "below_conduction_edge_in_hse06_ev": 2.58}], "u_by_charge_in_hse06_ev": {"0": 0.26, "−1": 1.08, "−2": 1.06}, "gained_by_the_glass_itself_in_hse06_ev": 0.01, "states_in_hse06": [{"charge": "+1", "unpaired_electrons": 0, "lowest_of_the_charges_tried_at_fermi_levels": "below 1.46 eV", "formation_energy_in_r2scan_ev": 3.25, "correction_included_in_hse06_ev": -0.07, "bonds_of_the_added_Cr": "O at 1.61, O at 1.61, O at 1.64, O at 1.69, O at 2.49 Å", "unpaired_electrons_tried_in_either_method": [0], "starts": {"HSE06": 1, "r²SCAN": 8}, "largest_force_ev_per_angstrom": 0.021, "relaxed_positions_of_atoms_that_moved_over_0.15_angstrom": {"O1": [6.9, 5.45, 2.76], "O5": [8.55, 11.04, 3.55], "O12": [8.8, 5.01, 0.35], "O16": [7.21, 3.14, 1.11], "O18": [0.21, 7.23, 10.34], "O19": [8.05, 8.64, 1.91], "O24": [2.36, 11.08, 6.73], "O28": [0.26, 9.48, 6.08], "O29": [8.8, 3.25, 3.35], "O30": [5.98, 9.73, 0.58], "O35": [10.78, 11.15, 1.98], "O46": [8.48, 1.76, 10.03], "O47": [9.09, 10.44, 0.54], "O48": [9.16, 7.86, 10.24], "O53": [6.85, 7.29, 10.31], "O54": [10.85, 9.21, 8.64], "O57": [8.91, 1.29, 1.78], "O60": [0.67, 10.69, 3.58], "O61": [10.01, 5.68, 8.96], "O63": [4.78, 3.27, 7.73], "O67": [11.51, 1.71, 1.47], "O68": [6.74, 0.56, 0.81], "O69": [10.49, 11.35, 6.64], "O70": [6.87, 4.72, 9.38], "O73": [3.27, 11.29, 4.31], "O75": [7.68, 9.85, 9.18], "Ta76": [7.48, 8.98, 10.86], "Ta77": [8.42, 4.65, 2.17], "Ta79": [9.42, 9.76, 2.51], "Ta80": [8.8, 1.93, 7.51], "Ta85": [1.76, 10.37, 5.05], "Ta86": [8.21, 6.05, 9.63], "Ta89": [10.24, 0.63, 0.61], "Ta100": [5.01, 10.95, 1.57], "Ta101": [10.98, 8.46, 10.46], "Cr105": [7.2, 1.92, 0.08]}}, {"charge": "0", "unpaired_electrons": 1, "carriers": "on or beside the defect", "lowest_of_the_charges_tried_at_fermi_levels": "above 1.46 eV and below 1.73 eV", "formation_energy_in_r2scan_ev": 4.43, "bonds_of_the_added_Cr": "O at 1.61, O at 1.66, O at 1.81, O at 1.86, O at 2.05 Å", "atoms_with_most_spin": [{"atom": "Cr105", "spin": 1.02}], "unpaired_electrons_tried_in_either_method": [1], "starts": {"HSE06": 1, "r²SCAN": 8}, "largest_force_ev_per_angstrom": 0.034, "relaxed_positions_of_atoms_that_moved_over_0.15_angstrom": {"O1": [6.88, 5.49, 2.74], "O5": [8.53, 11.11, 3.48], "O8": [5.81, 2.18, 10.01], "O12": [8.82, 5.03, 0.36], "O16": [7.18, 3.2, 1.15], "O18": [0.23, 7.2, 10.36], "O19": [8.04, 8.68, 1.88], "O29": [8.77, 3.25, 3.35], "O35": [10.74, 11.2, 1.93], "O46": [8.61, 1.7, 9.92], "O47": [9.09, 10.45, 0.49], "O48": [9.18, 7.86, 10.22], "O53": [6.88, 7.28, 10.27], "O54": [10.88, 9.16, 8.62], "O57": [8.82, 1.37, 1.65], "O60": [0.59, 10.69, 3.57], "O61": [10.04, 5.66, 8.97], "O67": [11.46, 1.75, 1.44], "O70": [6.9, 4.71, 9.37], "O75": [7.67, 9.85, 9.14], "Ta76": [7.51, 8.97, 10.81], "Ta86": [8.23, 6.03, 9.62], "Ta89": [10.23, 0.68, 0.52], "Ta101": [11.01, 8.44, 10.45], "Cr105": [7.35, 1.85, 0.29]}}, {"charge": "−1", "unpaired_electrons": 2, "carriers": "on or beside the defect", "lowest_of_the_charges_tried_at_fermi_levels": "above 1.73 eV and below 2.81 eV", "formation_energy_in_r2scan_ev": 5.89, "correction_included_in_hse06_ev": 0.18, "bonds_of_the_added_Cr": "O at 1.72, O at 1.73, O at 1.88, O at 1.88, O at 2.04 Å", "atoms_with_most_spin": [{"atom": "Cr105", "spin": 1.89}], "unpaired_electrons_tried_in_either_method": [0, 2], "starts": {"HSE06": 1, "r²SCAN": 16}, "largest_force_ev_per_angstrom": 0.026, "relaxed_positions_of_atoms_that_moved_over_0.15_angstrom": {"O5": [8.54, 11.1, 3.47], "O8": [5.74, 2.24, 10.03], "O9": [7.64, 6.29, 7.59], "O12": [8.84, 5.09, 0.36], "O16": [7.18, 3.29, 1.19], "O18": [0.25, 7.19, 10.37], "O19": [8.04, 8.69, 1.86], "O35": [10.75, 11.19, 1.92], "O46": [8.63, 1.7, 9.85], "O47": [9.1, 10.45, 0.48], "O48": [9.19, 7.88, 10.19], "O51": [7.73, 0.42, 7.5], "O53": [6.88, 7.29, 10.24], "O54": [10.9, 9.16, 8.62], "O57": [8.85, 1.41, 1.64], "O60": [0.54, 10.67, 3.58], "O61": [10.05, 5.67, 8.95], "O67": [11.48, 1.74, 1.42], "O70": [6.91, 4.72, 9.35], "O75": [7.68, 9.89, 9.13], "Ta76": [7.52, 8.98, 10.79], "Ta86": [8.25, 6.04, 9.62], "Ta89": [10.23, 0.67, 0.52], "Ta101": [11.02, 8.43, 10.46], "Cr105": [7.4, 1.86, 0.27]}}, {"charge": "−2", "unpaired_electrons": 3, "carriers": "on or beside the defect", "lowest_of_the_charges_tried_at_fermi_levels": "above 2.81 eV and below 3.87 eV", "formation_energy_in_r2scan_ev": 8.26, "correction_included_in_hse06_ev": 0.44, "bonds_of_the_added_Cr": "O at 1.84, O at 1.85, O at 1.90, O at 2.02, O at 2.16 Å", "atoms_with_most_spin": [{"atom": "Cr105", "spin": 2.75}], "other_minima": [{"uncorrected_energy_over_this_in_hse06_ev": 0.27, "unpaired_electrons": 3}], "unpaired_electrons_tried_in_either_method": [1, 3], "starts": {"HSE06": 2, "r²SCAN": 17}, "largest_force_ev_per_angstrom": 0.025, "relaxed_positions_of_atoms_that_moved_over_0.15_angstrom": {"O16": [6.83, 3.27, 1.54], "O56": [1.0, 7.32, 2.96], "O60": [0.22, 10.76, 3.55], "O62": [2.45, 8.86, 4.51], "O70": [6.82, 4.62, 9.38], "Ta77": [8.11, 4.46, 2.23], "Ta99": [3.97, 1.98, 10.0], "Ta102": [10.89, 7.0, 3.16], "Cr105": [7.36, 1.95, 0.36]}}, {"charge": "−3", "unpaired_electrons": 4, "carriers": "on or beside the defect", "lowest_of_the_charges_tried_at_fermi_levels": "above 3.87 eV", "formation_energy_in_r2scan_ev": 11.58, "correction_included_in_hse06_ev": 0.86, "bonds_of_the_added_Cr": "O at 1.95, O at 1.95, O at 2.02, O at 2.07, O at 2.37 Å", "atoms_with_most_spin": [{"atom": "Cr105", "spin": 3.63}], "other_minima": [{"uncorrected_energy_over_this_in_hse06_ev": 0.25, "unpaired_electrons": 4}], "unpaired_electrons_tried_in_either_method": [0, 2, 4], "starts": {"HSE06": 2, "r²SCAN": 14}, "largest_force_ev_per_angstrom": 0.016, "relaxed_positions_of_atoms_that_moved_over_0.15_angstrom": {"O1": [6.86, 5.25, 2.88], "O4": [6.26, 8.64, 6.95], "O5": [8.71, 10.97, 3.58], "O6": [-0.1, 5.34, 7.29], "O8": [5.71, 2.19, 10.1], "O9": [7.58, 6.34, 7.49], "O12": [8.31, 5.92, 0.61], "O13": [8.39, 9.71, 6.38], "O14": [4.48, 4.27, 3.56], "O15": [9.94, 8.38, 3.76], "O16": [7.83, 3.35, 0.85], "O18": [0.17, 7.28, 10.3], "O19": [8.05, 8.87, 1.71], "O21": [2.54, 10.3, 9.5], "O27": [5.32, 10.43, 8.74], "O29": [8.75, 3.16, 3.39], "O30": [5.7, 8.95, 0.69], "O32": [11.34, 0.75, 9.8], "O34": [6.96, 7.19, 4.64], "O35": [10.77, 11.23, 1.88], "O37": [3.24, 9.84, 1.42], "O38": [1.86, 2.49, 3.21], "O39": [4.3, 0.22, 0.26], "O41": [7.83, 3.41, 7.55], "O46": [8.92, 1.54, 9.66], "O47": [9.28, 10.48, 0.37], "O48": [9.09, 8.18, 10.13], "O51": [7.59, 0.57, 7.34], "O52": [10.13, 5.49, 2.27], "O53": [6.8, 7.78, 9.79], "O54": [10.97, 9.18, 8.51], "O56": [1.08, 7.41, 2.94], "O57": [8.78, 1.11, 1.74], "O61": [9.92, 5.73, 9.15], "O64": [4.73, 1.53, 2.91], "O67": [11.41, 1.77, 1.4], "O68": [6.92, -0.52, 0.36], "O70": [6.84, 4.94, 9.42], "O75": [7.82, 10.18, 8.99], "Ta76": [7.37, 9.4, 10.72], "Ta77": [8.36, 4.56, 2.04], "Ta81": [6.76, 10.44, 7.49], "Ta83": [7.74, 7.74, 6.22], "Ta84": [3.58, 2.91, 2.66], "Ta86": [8.07, 6.37, 9.67], "Ta89": [10.2, 0.69, 0.42], "Ta90": [0.6, 0.91, 2.99], "Ta92": [3.29, 2.53, 7.0], "Ta99": [3.94, 1.95, 10.07], "Ta100": [5.08, 10.53, 1.37], "Ta101": [10.93, 8.53, 10.38], "Ta102": [11.0, 6.95, 3.04], "Cr105": [7.31, 1.52, 0.42]}}]}